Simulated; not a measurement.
{"formula": "CsPdRhF6", "space_group": "Imma", "property": "electric field gradients and quadrupole couplings", "method": {"name": "r²SCAN", "program": "dft", "known_error": "In our tests on 74 crystals, none a known magnet or with a U, 83 quadrupole couplings lay typically 10% from the measured ones, but small ones can be far off, and in four salts with nearly degenerate d orbitals Fe's Mössbauer splittings were mostly 1.6 to 3 times too large."}, "notes": ["The gradients are for atoms at rest. Vzz is the tensor's principal value of largest size. A coupling is the size of eQVzz/h, for the isotope's tabulated quadrupole moment Q (Stone, IAEA, INDC(NDS)-0833, 2021). A site's number counts its element's sites in the structure's order.", "The gradients are those of the magnetic state, whose order, uneven filling of the orbitals or slight distortion can give a site a gradient or an asymmetry that the structure's symmetry forbids. Where it makes a site's atoms differ, the largest is given. An NQR line leaves out the hyperfine field of that order, which would split it.", "The remaining notes are on the crystal's structure and ground state.", "r²SCAN can choose the wrong magnetic order, or give one to a crystal that really has none."], "caution": "The crystal's structure or ground state is in some doubt; see the notes after the results.", "values": {"sites": {"Cs": {"Vzz_1e21_V_per_m2": -0.27, "asymmetry": 0.55, "Vzz_axis": "along c (towards a neighbouring F)", "isotope": "133Cs", "quadrupole_coupling_size_MHz": 0.022, "highest_NQR_line_MHz": 0.005}, "Pd": {"Vzz_1e21_V_per_m2": null}, "Rh": {"Vzz_1e21_V_per_m2": 6.43, "asymmetry": 0.03}, "F1": {"Vzz_1e21_V_per_m2": 17.5, "asymmetry": 0.56}, "F2": {"Vzz_1e21_V_per_m2": 10.6, "asymmetry": 0.56}, "F3": {"Vzz_1e21_V_per_m2": 14.9, "asymmetry": 0.49}}}, "structure": {"cell": {"a": 7.479, "b": 7.64, "c": 10.661}, "sites": [["Cs", "4e", 0, 0.25, 0.6212], ["Pd", "4a", 0, 0, 0], ["Rh", "4c", 0.25, 0.25, 0.25], ["F", "4e", 0, 0.25, 0.313], ["F", "4e", 0, 0.25, 0.9102], ["F", "16j", 0.22, 0.0618, 0.1248]], "relaxed_in": "r²SCAN", "starting_structure": "a calculated one from the Alexandria database"}, "ground_state": {"method": "r²SCAN", "program": "dft", "energy_above_hull_meV_per_atom": 0, "magnetic_order": "antiferromagnetic"}, "notes_on_the_results": {"notes": ["In 10²¹ V/m², Vzz comes out as −6.01 (asymmetry 0.21) at Pd. That isn't given as a value, since it's what is left of large parts that cancel, on which our codes have disagreed.", "The remaining notes are on the crystal's structure and ground state.", "Without a U, the gap in r²SCAN of a compound with moments on an open d shell can be several times too narrow."]}, "run_times": {"this_property": ["r²SCAN single point with electric field gradients (18 atoms, 5×5×5 k-mesh, spin-polarised): 26 s on 16 vCPUs (Intel Xeon)."]}}